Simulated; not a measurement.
{"material": "amorphous SiO₂/largely crystalline HfO₂ with an oxide layer of 50% Sm and 50% Sr", "family": "dipole layers between amorphous silica and largely crystalline hafnia", "design": {"dopant": "Sm", "codopant": "Sr", "share": 50}, "added_cations_1e14_per_cm2": {"Sm": 3.63, "Sr": 3.63}, "method": "Learned potentials made this structure. NEP89 quenched the two films, and PET-MAD relaxed them, and then, with every mass set to 25 u, melted the middle of the stack at 5000 K, held it at 3200 K for 4.5 ps, cooled it to 1400 K in 9 ps and then to 100 K, and relaxed it. r²SCAN in our DFT code at 500 eV (PAW, Γ point, dipole correction) then relaxed it for up to 12 steps, towards 0.12 eV/Å. Atoms tagged 0 stayed where the potentials put them, and those tagged 2 moved as one body. The undoped stacks' and crystalline oxides' values were calculated beforehand in our DFT code, with the same PAW files. A threshold shift is the vacuum step of a blank, which is the same stack with a layer of HfO₂, less this stack's. The learned potential is poor for open 4f shells, so it melted Y in place of Sm, and only the DFT relaxation tells the two apart. There Sm is trivalent, with its 4f electrons held in the core, so their levels are left out of the gap.", "check_against_measurements": "This method missed its check: for six elements, differences between mean shifts were 0.32 V off, where 0.25 was allowed and predicting no change gives 0.44. That supports a large change's direction, and not its size. The other quantities are unchecked. No measured shift was compared for Sm. Measured with Sr alone, in other stacks: the most negative of five caps of unknown dose (Kirsch et al., Applied Physics Letters, 2008), whose shifts were 0.25 to 0.6 V in size (Sivasubramani et al., VLSI Symposium 2007).", "limits": "There is no silicon channel, gate metal or fixed charge, and the layer was put at the interface by hand. The potentials have no explicit long-range electrostatics. PET-MAD's energies favour large dipoles more than r²SCAN's do, so it probably exaggerates differences between layers. The slab's free faces can set its gap. The melt's height is fixed by an assumed volume for each oxide, which the added thickness mostly repeats.", "note": "This is one small glass. Its step scatters from glass to glass by 0.6 to 1.2 V, depending on the layer, so only the mean of many is a prediction. A state's shares are as our DFT code divides it among the atoms, and another division would give other shares.", "caution": "Some of these results are doubtful; see the notes after them.", "zero_of_the_shifts": "The blank only adds HfO₂ to HfO₂, which should shift nothing, yet its vacuum step lies 0.26 ± 0.05 V from that of the stack with no layer, for an unknown cause. So the zero of these shifts is unsure by about that much, and those from the blank were mostly more negative than the measured ones.", "threshold_shift_of_all_cells_V": {"mean": -0.923, "standard_error": 0.067, "cells": 128, "mean_from_the_stack_with_no_layer": -0.659}, "r2SCAN": {"vacuum_step_hafnia_less_silica_eV": -1.655, "slab_gap_eV": 3.786, "highest_filled_state_shares": {"Si": 0.01, "O": 0.93, "Hf": 0.0, "Sr": 0.02, "Sm": 0.04}, "lowest_empty_state_shares": {"Si": 0.0, "O": 0.39, "Hf": 0.61, "Sr": 0.0, "Sm": 0.0}, "threshold_shift_V": 0.039, "largest_force_left_eV_per_angstrom": 0.383, "dopants": {"Sm": {"effective_coordination_number": 5.31, "oxygen_bond_angstrom": 2.319, "share_of_its_oxygens_on_Si": 0.55, "share_of_its_oxygens_on_Hf": 0.45}, "Sr": {"effective_coordination_number": 5.14, "oxygen_bond_angstrom": 2.537, "share_of_its_oxygens_on_Si": 0.31, "share_of_its_oxygens_on_Hf": 0.62}}, "Si_O_Si_bridges": 42, "oxygens_on_one_Si": 12, "O_O_bonds": 0}, "structure_from_the_learned_potentials": {"cell_angstrom": [10.5, 10.5, 29.0], "elements": "Si O Si O O O O O O Si O O O O Si Si O Si O Si O O O O Si O Si Si O O Si O O Si Si Si O O O Si O Si O O O Si Si Si Si O O O O O O O O O O O Si Si O O Si O O Si O O O O Hf O O O O O O O O O O O Hf Hf Hf O Hf O O O O O Hf Hf O O Hf O Hf O O O Hf O O O O Hf Hf O O Hf O O O O Hf Hf O O Hf Hf O O Hf O O Hf O O O Hf Hf O O O Hf O Hf O Hf O O Sr O Sr O Sr Sr O Sm Sm O Sm O O Sm O O O", "tags": "111010101100101011100001100001100000100110101101111001101110001000011100111121222112111212221112212122221211222122212111211211122111122112212222111111111111111111", "positions_angstrom": [[4.729, 9.698, 11.535], [10.386, 1.0, 10.247], [3.843, 7.592, 13.803], [9.895, 1.526, 6.096], [6.906, 3.461, 12.856], [2.95, 8.216, 5.374], [5.116, 7.696, 14.804], [3.954, 6.67, 8.799], [9.325, 2.684, 12.02], [9.91, 1.149, 11.807], [7.539, 0.433, 5.328], [5.524, 9.154, 5.299], [3.475, 6.152, 13.201], [8.316, 4.594, 7.74], [7.713, 9.543, 11.38], [4.426, 3.384, 8.622], [3.359, 2.992, 12.583], [7.227, 4.602, 8.959], [2.041, 2.299, 10.416], [0.412, 2.685, 6.639], [1.203, 8.597, 7.286], [1.874, 0.763, 8.264], [1.94, 2.366, 6.223], [7.202, 6.062, 9.707], [7.402, 6.398, 11.317], [10.326, 4.081, 6.074], [7.068, 9.426, 5.769], [8.041, 10.284, 8.369], [0.317, 2.795, 8.268], [4.952, 8.901, 10.143], [10.103, 4.435, 15.67], [9.375, 7.399, 7.32], [2.1, 6.208, 6.868], [9.219, 7.242, 5.702], [4.06, 9.236, 6.029], [2.875, 1.327, 7.074], [0.616, 1.045, 12.885], [3.12, 4.274, 8.294], [8.546, 5.795, 5.377], [8.043, 3.724, 11.753], [6.275, 9.934, 12.103], [1.636, 7.568, 6.096], [7.955, 7.954, 11.484], [5.764, 4.244, 8.269], [7.588, 3.54, 10.169], [3.491, 2.19, 11.169], [8.265, 1.59, 6.205], [3.934, 8.277, 9.031], [1.312, 7.534, 10.272], [4.533, 2.969, 10.197], [7.614, 10.102, 9.882], [0.289, 7.352, 5.169], [3.415, 0.221, 6.03], [1.133, 7.504, 11.83], [2.498, 8.558, 9.754], [9.588, 9.929, 8.033], [8.567, 5.306, 11.831], [3.986, 0.639, 11.38], [8.827, 10.461, 12.137], [7.849, 1.303, 7.783], [10.303, 8.498, 8.083], [2.657, 5.803, 8.343], [1.567, 6.086, 9.517], [7.112, 9.356, 7.401], [8.732, 4.411, 6.196], [4.313, 8.902, 7.58], [8.168, 8.371, 5.168], [1.003, 1.708, 9.292], [3.999, 8.886, 12.731], [10.435, 8.106, 9.626], [4.19, 2.051, 7.719], [7.878, 3.098, 5.703], [4.479, 4.784, 17.508], [7.897, 5.963, 20.209], [0.936, 5.752, 20.145], [8.645, 3.327, 19.297], [0.797, 4.267, 23.831], [4.265, 6.0, 20.2], [4.298, 4.267, 23.831], [0.798, 9.516, 23.832], [9.55, 1.858, 21.822], [4.211, 3.292, 20.067], [10.154, 2.795, 15.481], [7.798, 9.515, 23.831], [4.054, 1.438, 16.509], [2.759, 2.036, 19.727], [5.994, 9.903, 18.99], [4.299, 9.516, 23.831], [2.524, 7.121, 19.571], [6.049, 9.833, 22.012], [6.047, 1.86, 21.822], [9.549, 9.832, 22.011], [6.232, 9.307, 17.14], [2.191, 1.924, 15.452], [1.09, 2.458, 17.148], [2.547, 8.365, 23.402], [4.295, 7.075, 23.769], [4.942, 4.515, 15.627], [9.549, 3.116, 23.404], [0.852, 3.012, 19.278], [4.299, 5.7, 22.301], [7.8, 4.266, 23.832], [7.801, 7.074, 23.772], [4.3, 1.826, 23.778], [10.061, 4.759, 19.083], [2.548, 4.585, 22.013], [4.654, 8.422, 19.275], [3.781, 10.109, 15.942], [9.549, 4.58, 22.009], [6.049, 3.115, 23.405], [9.549, 8.365, 23.403], [5.546, 1.304, 18.067], [0.798, 7.074, 23.776], [4.3, 0.454, 22.306], [2.543, 7.111, 21.818], [3.128, 3.134, 17.649], [0.799, 1.825, 23.777], [0.327, 4.437, 17.182], [6.057, 6.804, 19.642], [9.278, 7.764, 19.783], [2.55, 1.863, 21.823], [4.392, 0.67, 20.176], [9.484, 1.603, 19.627], [2.548, 3.117, 23.406], [0.786, 0.611, 20.224], [0.794, 8.353, 20.062], [0.899, 9.8, 18.639], [6.05, 4.583, 22.013], [6.049, 7.109, 21.82], [5.938, 2.474, 19.683], [3.051, 6.167, 17.841], [2.288, 8.554, 18.026], [7.328, 8.477, 19.668], [7.8, 0.45, 22.304], [0.798, 5.702, 22.302], [9.51, 6.493, 18.288], [6.087, 6.156, 12.175], [7.798, 1.824, 23.774], [0.8, 0.453, 22.305], [6.121, 3.885, 18.301], [7.801, 5.7, 22.302], [9.552, 7.108, 21.82], [6.048, 8.366, 23.402], [2.55, 9.837, 22.014], [5.48, 1.724, 15.251], [7.128, 3.28, 16.015], [2.53, 7.957, 14.724], [1.37, 10.026, 14.819], [7.598, 0.8, 19.99], [5.97, 9.996, 14.662], [8.387, 7.609, 16.462], [9.541, 9.17, 18.337], [0.787, 6.951, 13.813], [4.185, 8.081, 16.866], [5.766, 6.47, 17.695], [1.378, 2.904, 13.688], [10.196, 1.124, 17.778], [2.286, 0.867, 18.042], [5.04, 4.62, 13.324], [8.709, 5.17, 15.675], [10.12, 8.301, 14.918], [0.679, 4.877, 14.522]]}, "structure_after_r2SCAN": {"cell_angstrom": [10.5, 10.5, 29.0], "elements": "Si O Si O O O O O O Si O O O O Si Si O Si O Si O O O O Si O Si Si O O Si O O Si Si Si O O O Si O Si O O O Si Si Si Si O O O O O O O O O O O Si Si O O Si O O Si O O O O Hf O O O O O O O O O O O Hf Hf Hf O Hf O O O O O Hf Hf O O Hf O Hf O O O Hf O O O O Hf Hf O O Hf O O O O Hf Hf O O Hf Hf O O Hf O O Hf O O O Hf Hf O O O Hf O Hf O Hf O O Sr O Sr O Sr Sr O Sm Sm O Sm O O Sm O O O", "tags": "111010101100101011100001100001100000100110101101111001101110001000011100111121222112111212221112212122221211222122212111211211122111122112212222111111111111111111", "positions_angstrom": [[4.706, 9.629, 11.444], [10.348, 0.95, 10.175], [3.762, 7.481, 13.587], [9.895, 1.526, 6.096], [6.969, 3.358, 12.743], [2.95, 8.216, 5.374], [5.062, 7.662, 14.549], [3.954, 6.67, 8.799], [9.426, 2.684, 11.937], [9.888, 1.088, 11.738], [7.539, 0.433, 5.328], [5.524, 9.154, 5.299], [3.462, 5.982, 13.101], [8.316, 4.594, 7.74], [7.676, 9.497, 11.361], [4.426, 3.384, 8.622], [3.413, 2.896, 12.547], [7.229, 4.595, 8.947], [2.005, 2.276, 10.442], [0.412, 2.685, 6.639], [1.203, 8.597, 7.286], [1.874, 0.763, 8.264], [1.94, 2.366, 6.223], [7.198, 6.044, 9.708], [7.399, 6.351, 11.319], [10.326, 4.081, 6.074], [7.068, 9.426, 5.769], [8.041, 10.284, 8.369], [0.317, 2.795, 8.268], [5.022, 8.861, 10.061], [9.793, 4.423, 15.444], [9.375, 7.399, 7.32], [2.1, 6.208, 6.868], [9.219, 7.242, 5.702], [4.06, 9.236, 6.029], [2.875, 1.327, 7.074], [0.604, 0.967, 12.777], [3.12, 4.274, 8.294], [8.546, 5.795, 5.377], [8.097, 3.69, 11.678], [6.228, 9.86, 12.065], [1.636, 7.568, 6.096], [7.966, 7.914, 11.505], [5.764, 4.244, 8.269], [7.644, 3.51, 10.103], [3.501, 2.127, 11.129], [8.265, 1.59, 6.205], [3.951, 8.266, 9.006], [1.348, 7.57, 10.242], [4.529, 2.936, 10.177], [7.597, 10.058, 9.867], [0.289, 7.352, 5.169], [3.415, 0.221, 6.03], [1.222, 7.587, 11.8], [2.522, 8.589, 9.707], [9.588, 9.929, 8.033], [8.612, 5.278, 11.789], [3.982, 0.576, 11.272], [8.769, 10.455, 12.097], [7.849, 1.303, 7.783], [10.303, 8.498, 8.083], [2.657, 5.803, 8.343], [1.577, 6.104, 9.519], [7.112, 9.356, 7.401], [8.732, 4.411, 6.196], [4.313, 8.902, 7.58], [8.168, 8.371, 5.168], [0.988, 1.692, 9.281], [3.877, 8.768, 12.512], [10.45, 8.114, 9.623], [4.19, 2.051, 7.719], [7.878, 3.098, 5.703], [4.106, 4.675, 17.778], [7.853, 5.847, 19.886], [0.691, 5.715, 19.839], [8.315, 3.17, 18.793], [0.617, 4.207, 23.512], [4.056, 5.907, 19.845], [4.118, 4.207, 23.512], [0.618, 9.456, 23.513], [9.37, 1.798, 21.503], [3.966, 3.229, 19.71], [9.905, 2.799, 15.206], [7.618, 9.455, 23.512], [3.972, 1.77, 16.112], [2.483, 1.933, 19.386], [5.808, 9.867, 18.781], [4.119, 9.456, 23.512], [2.285, 7.142, 19.274], [5.869, 9.773, 21.693], [5.866, 1.8, 21.503], [9.369, 9.772, 21.692], [6.109, 9.342, 16.939], [2.036, 2.102, 15.195], [0.811, 2.46, 16.852], [2.367, 8.305, 23.083], [4.115, 7.015, 23.45], [4.619, 4.058, 15.921], [9.369, 3.056, 23.085], [0.472, 2.948, 19.057], [4.119, 5.64, 21.982], [7.62, 4.206, 23.513], [7.621, 7.014, 23.453], [4.12, 1.766, 23.46], [9.688, 4.763, 18.868], [2.368, 4.525, 21.694], [4.484, 8.341, 19.014], [3.752, 10.356, 15.672], [9.369, 4.52, 21.69], [5.869, 3.055, 23.086], [9.369, 8.305, 23.084], [5.495, 1.516, 17.769], [0.618, 7.014, 23.457], [4.12, 0.394, 21.987], [2.362, 7.051, 21.499], [2.715, 3.131, 17.548], [0.619, 1.765, 23.458], [-0.037, 4.403, 16.979], [5.914, 6.633, 19.284], [9.098, 7.764, 19.511], [2.37, 1.803, 21.505], [4.206, 0.619, 19.83], [9.286, 1.528, 19.279], [2.368, 3.057, 23.087], [0.626, 0.554, 19.904], [0.605, 8.351, 19.757], [0.66, 9.782, 18.285], [5.87, 4.523, 21.695], [5.869, 7.049, 21.501], [5.8, 2.495, 19.492], [2.743, 6.132, 17.609], [2.046, 8.536, 17.71], [7.102, 8.349, 19.386], [7.62, 0.39, 21.985], [0.618, 5.642, 21.983], [9.351, 6.545, 17.987], [6.123, 6.06, 12.198], [7.618, 1.764, 23.455], [0.62, 0.393, 21.986], [5.978, 4.248, 18.566], [7.621, 5.64, 21.983], [9.372, 7.048, 21.501], [5.868, 8.306, 23.083], [2.37, 9.777, 21.696], [5.472, 1.857, 14.899], [6.993, 3.242, 16.292], [2.467, 7.905, 14.54], [1.442, 10.104, 14.644], [7.396, 0.71, 19.758], [5.917, 10.099, 14.562], [8.097, 7.671, 16.246], [9.232, 9.279, 18.206], [0.454, 7.067, 13.723], [4.002, 8.071, 16.573], [5.506, 6.432, 17.376], [1.222, 3.064, 13.332], [9.967, 1.07, 17.441], [2.014, 0.836, 17.695], [5.08, 4.423, 13.439], [8.391, 5.161, 15.468], [9.968, 8.532, 14.918], [0.395, 4.943, 14.367]]}, "notes_on_the_results": {"known_limit": "Where our DFT code holds a lanthanide's 4f shell in the core, it uses pslibrary's PAW files with an added f projector. That projector was set by agreement with VASP, so a repeat in VASP isn't wholly independent. "}, "run_times": ["melt and quench of 2 cells with the learned potential PET-MAD, 64 runs (162 atoms): 2,085 to 5,682 s each on 4 vCPUs (AMD EPYC, Intel Xeon).", "r²SCAN relaxation in our DFT code, 128 runs (162 atoms): 158 to 825 s each on 16 vCPUs (AMD EPYC, Intel Xeon).", "HSE06 single point in our DFT code, 4 runs (162 atoms): 717 to 1,024 s each on 16 vCPUs (Intel Xeon)."]}